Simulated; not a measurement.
{"formula": "Co2Si(P2O7)2", "space_group": "C2/c", "property": "refractive index and optical absorption", "method": {"name": "r²SCAN+U by independent particles, moved to HSE06's gap, without excitons, local fields, phonons or spin–orbit coupling", "program": "dft", "known_error": "We have no test on magnets, and in our tests on 54 other crystals with direct gaps over 1.2 eV, it missed the refractive index measured below the gap by 3% on average."}, "notes": ["In a magnet one shift for all transitions is crude, and those within an ion's own shell, which colour many such crystals, are missing.", "The onsets share the error of HSE06's gap. In our tests on 44 magnetic insulators of 3d metals, HSE06 missed the measured gap, mostly an edge of absorption, by 0.7 eV on average, and was usually too wide.", "Coordinates of k are in the reciprocal axes of the conventional cell.", "The remaining notes are on the crystal's structure and ground state.", "In our tests on oxides, the gap in r²SCAN with a U missed measured ones by 0.5 eV on average, and was about as often too wide as too narrow.", "r²SCAN+U can choose the wrong magnetic order, or give one to a crystal that really has none."], "structure": {"cell": {"a": 16.95, "b": 4.956, "c": 12.269, "beta": 103.25}, "sites": [["Co", "8f", 0.2466, 0.1489, 0.1305], ["Si", "4e", 0, 0.8418, 0.25], ["P", "8f", 0.1249, 0.3658, 0.6339], ["P", "8f", 0.1359, 0.1682, 0.414], ["O", "8f", 0.0445, 0.3488, 0.6762], ["O", "8f", 0.0644, 0.0321, 0.33], ["O", "8f", 0.094, 0.2194, 0.516], ["O", "8f", 0.1426, 0.3449, 0.1179], ["O", "8f", 0.1538, 0.4311, 0.3663], ["O", "8f", 0.1924, 0.1962, 0.7039], ["O", "8f", 0.2048, 0.0269, 0.953]], "relaxed_in": "r²SCAN+U (U = 2.3 eV on Co)", "starting_structure": "a measured one from the Crystallography Open Database"}, "values": {"refractive_index_at_long_wavelengths": 1.62, "electronic_permittivity": 2.63, "refractive_index_at_589_nm": 1.63, "refractive_index_at_589_nm_by_polarisation": {"at 15° from c": 1.62, "at 28° from a": 1.64, "along b": 1.65}, "birefringence_at_long_wavelengths": 0.031, "birefringence_at_589_nm": 0.033, "abbe_number": 72, "onset_of_direct_absorption_at_1_per_μm_eV": 5.94, "onset_above_band_gap_eV": 1.02, "onset_of_direct_absorption_at_10_per_μm_eV": 6.65, "direct_absorption_at_589_nm_per_μm": 0, "efficiency_of_an_ideal_solar_cell_0.5_μm_thick_by_direct_absorption_percent": 0.0}, "ground_state": {"method": "r²SCAN+U", "program": "dft", "energy_above_hull_meV_per_atom": 0, "magnetic_order": "antiferromagnetic"}, "notes_on_the_results": {"notes": ["Every transition is moved up by 1.17 eV, which makes the least direct gap 4.92 eV, as in HSE06. That is also its band gap.", "The transition across r²SCAN+U's least direct gap, at the zone-boundary point k = (0.5, 0.5, −0.5), is forbidden or nearly so: its Kane energy 2|p|²/m is under 0.01 eV. No transition at that point up to 3.0 eV higher has a mean Kane energy of 1 eV.", "Direct absorption that is under 1 per μm, but can still matter in a thick piece, begins at the least direct gap of 4.92 eV.", "Some polarisation reaches 1 per μm at 5.89 eV, and at 6.30 eV all of them do, a spread of 0.40 eV. The first polarisation lies along b and the last at 50° from a, 90° apart. In between, the strongest absorption falls back to 1.3 per μm, at 6.07 eV.", "Up to 12 eV, the mean ε₂, smoothed, has peaks of 0.41 at 6.7 eV and 0.46 at 7.5 eV."]}, "run_times": {"this_property": ["HSE06 single point with band energies (42 atoms, 15 k-points, bands at 1 k-point, spin-polarised): 84 s on 16 vCPUs (AMD EPYC 9R45).", "r²SCAN+U single point with independent-particle optics, 2 runs (42 atoms, 96 k-points, spin-polarised): 3.8 min (1 k-point for the optics, 88 empty bands) and 38 min (134 empty bands) on 16 vCPUs (AMD EPYC).", "Together these used 11 vCPU-hours."]}}